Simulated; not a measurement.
{"series": "Exchange of hydroxide, oxide or water for C₂H₅NO₂, to give M(IV) with 1 × glycinate, at a net charge of −2", "what_changes": "the element M", "about": "These values are gathered from the members' own records, and the series may have further members that aren't given here. A pair of members is compared in the methods that have both. The methods disagree on it if two put it in opposite orders, each by more than any stated margin, and it's otherwise too close to tell if one is within that margin. Signs are counted likewise. A percentage is null where the mean size is within the margin. Agreement between methods doesn't show that they're right.", "quantities": [{"quantity": "log₁₀ K of exchange, with 12 outer waters", "methods_and_checks": ["Single points in def2-TZVPD and SMD water, with any CCSD(T) in a local approximation (DLPNO) and near its basis limit, on B3LYP-D4's structures and vibrations of the lowest forms that a learned potential proposed, at 25 °C. Any CCSD(T) has ωB97M-V's outer waters. All methods share their arrangements, which scatter by about 6 kJ/mol a solute, so small differences between members may be chance. We found too few measured constants of this sort to check it. As a rough guide, this is the check of our binding constants. Against 553 binding constants that were measured, or follow from measured constants, ωB97M-V's values with 12 outer waters were 2.5 powers of ten off on average (50% of their mean size), with a mean error of +1.8.", {"for": ["Ti"], "about": "The local approximation can err more for a metal's oxo ions than for other species. On seven such reactions it was within 0.04 eV of canonical CCSD(T) for four, and off by 1.0, 2.2 and 2.3 powers of ten for the rest, the last being for HMnO₄'s pKa with no outer waters, which it puts at −2.0 against the canonical −4.3 (about 50% off)."}], "members": [{"member": "Si", "note": "[SiO₂(OH)₂]²⁻ + C₂H₅NO₂ + H₂O ⇌ [Si(C₂H₄NO₂)(OH)₅]²⁻.", "ωB97M-V": -7.6, "PBE0-D3(BJ)": -11.2, "r²SCAN-D4": -10.7, "CCSD(T)": -9.1}, {"member": "Ti", "note": "[TiO(OH)₄]²⁻ + C₂H₅NO₂ ⇌ [TiO(C₂H₄NO₂)(OH)₃(H₂O)]²⁻.", "ωB97M-V": 2.1, "PBE0-D3(BJ)": -0.4, "r²SCAN-D4": -0.3, "CCSD(T)": 1.6}, {"member": "Ge", "note": "[Ge(OH)₆]²⁻ + C₂H₅NO₂ ⇌ [Ge(C₂H₄NO₂)(OH)₅]²⁻ + H₂O.", "ωB97M-V": 1.4, "PBE0-D3(BJ)": 0.9, "r²SCAN-D4": -0.3, "CCSD(T)": 2.1}, {"member": "Sn", "note": "[Sn(OH)₆]²⁻ + C₂H₅NO₂ ⇌ [Sn(C₂H₄NO₂)(OH)₅]²⁻ + H₂O.", "ωB97M-V": 1.1, "PBE0-D3(BJ)": 0.4, "r²SCAN-D4": -1.0, "CCSD(T)": 1.1}, {"member": "Hf", "note": "[Hf(OH)₆]²⁻ + C₂H₅NO₂ ⇌ [Hf(C₂H₄NO₂)(OH)₅]²⁻ + H₂O. Its record lists a doubt.", "ωB97M-V": 4.2, "PBE0-D3(BJ)": 3.3, "r²SCAN-D4": 2.8, "CCSD(T)": 3.8}], "agreement": {"margin": 0.5, "all methods": {"on_each_member's_sign": {"agree": 2, "disagree": 1, "too_close_to_tell": 2}, "on_each_pair's_order": {"agree": 7, "disagree": 2, "too_close_to_tell": 1}}, "PBE0-D3(BJ) against ωB97M-V": {"on_each_member's_sign": {"agree": 3, "disagree": 0, "too_close_to_tell": 2}, "on_each_pair's_order": {"agree": 7, "disagree": 2, "too_close_to_tell": 1}, "mean_difference": -1.64, "mean_absolute_difference_as_percent_of_the_mean_size": 50.0, "mean_absolute_difference_in_changes_between_members_as_percent_of_their_mean_size": 32.5}, "r²SCAN-D4 against ωB97M-V": {"on_each_member's_sign": {"agree": 2, "disagree": 1, "too_close_to_tell": 2}, "on_each_pair's_order": {"agree": 8, "disagree": 0, "too_close_to_tell": 2}, "mean_difference": -2.14, "mean_absolute_difference_as_percent_of_the_mean_size": 65.2, "mean_absolute_difference_in_changes_between_members_as_percent_of_their_mean_size": 16.7}, "CCSD(T) against ωB97M-V": {"on_each_member's_sign": {"agree": 5, "disagree": 0}, "on_each_pair's_order": {"agree": 7, "disagree": 0, "too_close_to_tell": 3}, "mean_difference": -0.34, "mean_absolute_difference_as_percent_of_the_mean_size": 18.9, "mean_absolute_difference_in_changes_between_members_as_percent_of_their_mean_size": 19.9}}}, {"quantity": "log₁₀ K of exchange, with no outer waters", "methods_and_checks": ["Single points in def2-TZVPD and SMD water, with any CCSD(T) in a local approximation (DLPNO) and near its basis limit, on B3LYP-D4's structures and vibrations of the lowest forms that a learned potential proposed, at 25 °C. Each species' form was chosen by ωB97M-V, allowing for outer waters, and so needn't be its lowest without them, or in another method. We found too few measured constants of this sort to check it. As a rough guide, this is the check of our binding constants. Against 553 binding constants that were measured, or follow from measured constants, ωB97M-V's values with no outer waters were 9.3 powers of ten off on average (185% of their mean size), with a mean error of +9.3.", {"for": ["Ti"], "about": "The local approximation can err more for a metal's oxo ions than for other species. On seven such reactions it was within 0.04 eV of canonical CCSD(T) for four, and off by 1.0, 2.2 and 2.3 powers of ten for the rest, the last being for HMnO₄'s pKa with no outer waters, which it puts at −2.0 against the canonical −4.3 (about 50% off)."}], "members": [{"member": "Si", "note": "[SiO₂(OH)₂]²⁻ + C₂H₅NO₂ + H₂O ⇌ [Si(C₂H₄NO₂)(OH)₅]²⁻.", "ωB97M-V": -0.5, "PBE0-D3(BJ)": -1.7, "r²SCAN-D4": -0.7, "LC-ωPBE-D3(BJ)": -1.5, "CCSD(T)": -2.0}, {"member": "Ti", "note": "[TiO(OH)₄]²⁻ + C₂H₅NO₂ ⇌ [TiO(C₂H₄NO₂)(OH)₃(H₂O)]²⁻.", "ωB97M-V": 2.9, "PBE0-D3(BJ)": 2.5, "r²SCAN-D4": 2.8, "LC-ωPBE-D3(BJ)": 2.5, "CCSD(T)": 2.3}, {"member": "Ge", "note": "[Ge(OH)₆]²⁻ + C₂H₅NO₂ ⇌ [Ge(C₂H₄NO₂)(OH)₅]²⁻ + H₂O.", "ωB97M-V": 5.2, "PBE0-D3(BJ)": 5.3, "r²SCAN-D4": 4.6, "LC-ωPBE-D3(BJ)": 5.2, "CCSD(T)": 5.8}, {"member": "Sn", "note": "[Sn(OH)₆]²⁻ + C₂H₅NO₂ ⇌ [Sn(C₂H₄NO₂)(OH)₅]²⁻ + H₂O.", "ωB97M-V": 3.8, "PBE0-D3(BJ)": 4.1, "r²SCAN-D4": 3.3, "LC-ωPBE-D3(BJ)": 3.9, "CCSD(T)": 3.8}, {"member": "Hf", "note": "[Hf(OH)₆]²⁻ + C₂H₅NO₂ ⇌ [Hf(C₂H₄NO₂)(OH)₅]²⁻ + H₂O. Its record lists a doubt.", "ωB97M-V": 4.7, "PBE0-D3(BJ)": 4.0, "r²SCAN-D4": 4.1, "LC-ωPBE-D3(BJ)": 4.1, "CCSD(T)": 4.3}], "agreement": {"margin": 0.5, "all methods": {"on_each_member's_sign": {"agree": 4, "disagree": 0, "too_close_to_tell": 1}, "on_each_pair's_order": {"agree": 7, "disagree": 0, "too_close_to_tell": 3}}, "PBE0-D3(BJ) against ωB97M-V": {"on_each_member's_sign": {"agree": 4, "disagree": 0, "too_close_to_tell": 1}, "on_each_pair's_order": {"agree": 8, "disagree": 0, "too_close_to_tell": 2}, "mean_difference": -0.38, "mean_absolute_difference_as_percent_of_the_mean_size": 15.8, "mean_absolute_difference_in_changes_between_members_as_percent_of_their_mean_size": 28.8}, "r²SCAN-D4 against ωB97M-V": {"on_each_member's_sign": {"agree": 4, "disagree": 0, "too_close_to_tell": 1}, "on_each_pair's_order": {"agree": 8, "disagree": 0, "too_close_to_tell": 2}, "mean_difference": -0.4, "mean_absolute_difference_as_percent_of_the_mean_size": 11.7, "mean_absolute_difference_in_changes_between_members_as_percent_of_their_mean_size": 10.6}, "LC-ωPBE-D3(BJ) against ωB97M-V": {"on_each_member's_sign": {"agree": 4, "disagree": 0, "too_close_to_tell": 1}, "on_each_pair's_order": {"agree": 8, "disagree": 0, "too_close_to_tell": 2}, "mean_difference": -0.38, "mean_absolute_difference_as_percent_of_the_mean_size": 12.3, "mean_absolute_difference_in_changes_between_members_as_percent_of_their_mean_size": 21.2}, "CCSD(T) against ωB97M-V": {"on_each_member's_sign": {"agree": 4, "disagree": 0, "too_close_to_tell": 1}, "on_each_pair's_order": {"agree": 8, "disagree": 0, "too_close_to_tell": 2}, "mean_difference": -0.38, "mean_absolute_difference_as_percent_of_the_mean_size": 18.1, "mean_absolute_difference_in_changes_between_members_as_percent_of_their_mean_size": 36.4}}}, {"quantity": "the product's shortest bond from the centre to that ligand, in Å", "methods_and_checks": ["B3LYP-D4 in C-PCM water, with no outer waters. Each species' form was chosen by ωB97M-V, allowing for outer waters, and so needn't be its lowest without them, or in another method."], "members": [{"member": "Si", "note": "In [Si(C₂H₄NO₂)(OH)₅]²⁻.", "B3LYP-D4": 2.154}, {"member": "Ti", "note": "In [TiO(C₂H₄NO₂)(OH)₃(H₂O)]²⁻.", "B3LYP-D4": 2.308}, {"member": "Ge", "note": "In [Ge(C₂H₄NO₂)(OH)₅]²⁻.", "B3LYP-D4": 2.196}, {"member": "Sn", "note": "In [Sn(C₂H₄NO₂)(OH)₅]²⁻.", "B3LYP-D4": 2.329}, {"member": "Hf", "note": "In [Hf(C₂H₄NO₂)(OH)₅]²⁻.", "B3LYP-D4": 2.342}]}]}